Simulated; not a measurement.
{"material": "amorphous SiO₂/largely crystalline HfO₂ with an oxide layer of 50% Ge and 50% In", "family": "dipole layers between amorphous silica and largely crystalline hafnia", "design": {"dopant": "In", "codopant": "Ge", "share": 50}, "added_cations_1e14_per_cm2": {"Ge": 3.63, "In": 3.63}, "method": "Learned potentials made this structure. NEP89 quenched the two films, and PET-MAD relaxed them, and then, with every mass set to 25 u, melted the middle of the stack at 5000 K, held it at 3200 K for 4.5 ps, cooled it to 1400 K in 9 ps and then to 100 K, and relaxed it. r²SCAN at 500 eV (PAW, Γ point, dipole correction) then relaxed it for up to 12 steps, towards 0.12 eV/Å. Atoms tagged 0 stayed where the potentials put them, and those tagged 2 moved as one body. The undoped stacks' and crystalline oxides' values were calculated beforehand in the DFT code, with the same PAW files. A threshold shift is the vacuum step of a blank, which is the same stack with a layer of HfO₂, less this stack's.", "check_against_measurements": "This method missed its check: for six elements, differences between mean shifts were 0.32 V off, where 0.25 was allowed and predicting no change gives 0.44. That supports a large change's direction, and not its size. The other quantities are unchecked. No measured shift was compared for Ge. No measured shift was compared for In.", "limits": "There is no silicon channel, gate metal or fixed charge, and the layer was put at the interface by hand. The potentials have no explicit long-range electrostatics. PET-MAD's energies favour large dipoles more than r²SCAN's do, so it probably exaggerates differences between layers. The slab's free faces can set its gap. The melt's height is fixed by an assumed volume for each oxide, which the added thickness mostly repeats.", "note": "This is one small glass. Its step scatters from glass to glass by 0.6 to 1.2 V, depending on the layer, so only the mean of many is a prediction. A state's shares are as the DFT code divides it among the atoms, and another division would give other shares.", "zero_of_the_shifts": "The blank only adds HfO₂ to HfO₂, which should shift nothing, yet its vacuum step lies 0.26 ± 0.05 V from that of the stack with no layer, for an unknown cause. So the zero of these shifts is unsure by about that much, and those from the blank were mostly more negative than the measured ones. This layer's mean shift is negative from the blank and positive from the stack with no layer, so the calculation doesn't show which way it moves a threshold.", "threshold_shift_of_all_cells_V": {"mean": -0.031, "standard_error": 0.067, "cells": 126, "mean_from_the_stack_with_no_layer": 0.234}, "r2SCAN": {"vacuum_step_hafnia_less_silica_eV": -2.073, "slab_gap_eV": 3.334, "highest_filled_state_shares": {"O": 0.95, "Si": 0.03, "Hf": 0.01, "In": 0.01, "Ge": 0.0}, "lowest_empty_state_shares": {"O": 0.56, "Si": 0.0, "Hf": 0.08, "In": 0.27, "Ge": 0.09}, "threshold_shift_V": 0.48, "largest_force_left_eV_per_angstrom": 0.109, "dopants": {"Ge": {"effective_coordination_number": 4.17, "oxygen_bond_angstrom": 1.78, "share_of_its_oxygens_on_Si": 0.0, "share_of_its_oxygens_on_Hf": 0.6}, "In": {"effective_coordination_number": 4.46, "oxygen_bond_angstrom": 2.117, "share_of_its_oxygens_on_Si": 0.06, "share_of_its_oxygens_on_Hf": 0.59}}, "Si_O_Si_bridges": 47, "oxygens_on_one_Si": 2, "O_O_bonds": 0}, "structure_from_the_learned_potentials": {"cell_angstrom": [10.5, 10.5, 29.0], "elements": "O O O Si O O Si O O Si Si Si O O Si Si O Si O Si O Si Si Si O O Si O Si O O O Si Si O O Si O O Si O O Si O O O O O O O O O O Si O Si Si O O Si O O O O O O O O Si O O O O O O O Hf Hf Hf Hf Hf Hf O Hf O Hf O O O O Hf O Hf O O O Hf O O Hf O O O O O O Hf Hf O O O O Hf Hf O O O O O O O O O O Hf O O O O O Hf Hf Hf Hf O Hf O Hf O O O O O Hf In O Ge Ge O O O In O O Ge O O O Ge In O O O O In O", "tags": "1001000010000011101111011111001000101000010000101111001100011000011101012112222121111112122211222211221111112121212121112122212122112222121212211111111111111111111111", "positions_angstrom": [[6.282, 2.159, 16.664], [1.394, 6.51, 7.374], [8.62, 4.161, 5.116], [0.59, 6.447, 10.886], [8.257, 10.079, 8.656], [5.277, 7.773, 5.588], [3.845, 8.242, 6.156], [9.301, 0.424, 6.555], [5.08, 8.471, 9.972], [4.896, 7.31, 8.867], [1.675, 0.043, 8.742], [8.517, 4.153, 8.244], [9.757, 8.275, 7.288], [2.667, 0.768, 7.705], [8.354, 10.05, 10.255], [7.029, 2.369, 11.016], [5.823, 2.452, 12.085], [6.628, 7.547, 6.442], [4.385, 5.99, 9.646], [3.48, 0.894, 11.04], [4.184, 1.804, 9.881], [7.578, 7.848, 12.025], [4.367, 3.67, 6.159], [4.795, 8.586, 11.566], [9.875, 9.948, 10.844], [10.038, 5.357, 11.482], [8.487, 5.03, 11.129], [0.704, 7.771, 11.79], [2.022, 5.938, 5.991], [6.277, 7.185, 8.009], [7.679, 8.621, 10.593], [3.202, 4.806, 6.025], [3.911, 0.792, 6.694], [8.727, 9.536, 7.206], [6.49, 2.737, 9.51], [3.847, 7.892, 7.76], [10.286, 9.068, 12.161], [3.892, 2.138, 5.736], [4.679, 3.568, 7.748], [0.535, 7.675, 8.094], [0.061, 2.708, 6.285], [8.083, 3.508, 11.548], [7.195, 4.681, 5.787], [7.486, 8.92, 6.374], [1.434, 8.998, 8.338], [0.747, 5.16, 5.274], [8.886, 8.456, 12.793], [3.81, 9.864, 5.913], [0.043, 6.981, 9.46], [7.646, 0.866, 10.925], [6.099, 8.325, 12.523], [3.287, 2.011, 12.235], [7.202, 4.192, 7.325], [10.064, 4.243, 5.936], [7.594, 6.232, 11.755], [3.604, 5.883, 11.088], [5.148, 2.332, 8.677], [7.341, 6.294, 5.725], [0.371, 0.977, 8.541], [4.436, 3.14, 12.597], [2.204, 0.222, 10.273], [2.702, 7.331, 5.402], [9.688, 4.899, 7.387], [8.979, 2.593, 8.361], [5.714, 4.137, 5.309], [2.023, 5.718, 10.797], [4.144, 4.565, 11.849], [8.284, 5.037, 9.538], [9.943, 1.676, 7.409], [3.818, 7.3, 11.888], [5.21, 1.019, 7.69], [4.244, 10.11, 11.74], [9.923, 0.816, 23.884], [6.327, 5.152, 16.528], [9.837, 1.899, 19.504], [1.174, 3.209, 21.868], [2.926, 4.626, 22.349], [1.173, 1.964, 23.456], [8.179, 7.208, 23.459], [10.06, 6.03, 18.514], [6.425, 4.627, 22.348], [8.281, 3.083, 19.834], [5.292, 8.587, 15.527], [8.175, 8.557, 19.597], [3.51, 7.965, 17.815], [2.859, 0.73, 17.693], [6.422, 9.462, 20.238], [8.185, 8.458, 21.876], [4.691, 6.567, 19.465], [1.175, 5.737, 22.068], [9.926, 9.872, 22.362], [1.177, 8.458, 21.875], [1.117, 3.007, 19.602], [8.165, 4.274, 18.26], [9.929, 8.505, 23.838], [2.925, 8.506, 23.832], [8.175, 1.961, 23.454], [2.923, 3.259, 23.824], [6.421, 4.381, 20.266], [6.477, 5.695, 18.661], [9.924, 3.257, 23.829], [4.674, 0.488, 22.065], [8.194, 6.534, 19.559], [7.898, 10.452, 18.096], [1.41, 6.729, 19.548], [9.821, 9.688, 20.311], [4.736, 8.602, 19.512], [2.913, 5.863, 18.454], [4.676, 5.741, 22.061], [1.021, 4.378, 18.144], [6.422, 3.258, 23.82], [2.88, 4.388, 20.145], [2.923, 9.875, 22.358], [4.58, 3.787, 16.12], [2.93, 6.064, 23.877], [6.424, 1.976, 19.389], [8.177, 0.484, 22.069], [9.962, 4.417, 20.204], [6.552, 7.778, 18.138], [2.988, 1.872, 19.505], [2.924, 0.818, 23.88], [9.348, 2.098, 16.515], [1.172, 0.486, 22.071], [4.672, 3.214, 21.865], [6.424, 9.875, 22.357], [7.824, 6.789, 14.425], [6.426, 6.064, 23.876], [3.007, 9.412, 20.185], [8.18, 3.209, 21.867], [8.177, 5.737, 22.065], [9.945, 0.485, 17.651], [4.577, 3.087, 19.816], [4.673, 1.964, 23.45], [4.678, 7.21, 23.455], [9.925, 6.062, 23.881], [9.926, 4.624, 22.353], [1.12, 1.884, 17.61], [1.176, 7.209, 23.46], [4.693, 4.292, 18.268], [6.427, 8.506, 23.829], [1.245, 6.531, 17.106], [4.676, 8.463, 21.873], [6.422, 0.818, 23.878], [1.057, 8.708, 19.736], [0.937, 8.998, 14.977], [2.656, 7.582, 14.971], [1.852, 6.041, 15.523], [6.397, 0.889, 17.953], [9.932, 8.056, 18.575], [8.927, 6.37, 16.82], [3.491, 2.282, 16.659], [0.545, 3.303, 16.171], [1.24, 10.115, 18.348], [0.314, 6.827, 14.638], [3.703, 8.488, 16.128], [9.317, 4.35, 15.07], [4.877, 10.472, 18.114], [10.066, 9.826, 16.163], [9.275, 6.124, 15.096], [6.774, 7.326, 16.055], [0.598, 9.917, 13.234], [3.456, 5.485, 16.43], [1.668, 4.406, 14.912], [4.62, 3.476, 14.178], [7.847, 3.535, 16.304], [2.75, 9.97, 16.016]]}, "structure_after_r2SCAN": {"cell_angstrom": [10.5, 10.5, 29.0], "elements": "O O O Si O O Si O O Si Si Si O O Si Si O Si O Si O Si Si Si O O Si O Si O O O Si Si O O Si O O Si O O Si O O O O O O O O O O Si O Si Si O O Si O O O O O O O O Si O O O O O O O Hf Hf Hf Hf Hf Hf O Hf O Hf O O O O Hf O Hf O O O Hf O O Hf O O O O O O Hf Hf O O O O Hf Hf O O O O O O O O O O Hf O O O O O Hf Hf Hf Hf O Hf O Hf O O O O O Hf In O Ge Ge O O O In O O Ge O O O Ge In O O O O In O", "tags": "1001000010000011101111011111001000101000010000101111001100011000011101012112222121111112122211222211221111112121212121112122212122112222121212211111111111111111111111", "positions_angstrom": [[5.624, 1.829, 16.734], [1.394, 6.51, 7.374], [8.62, 4.161, 5.116], [0.549, 6.445, 10.904], [8.257, 10.079, 8.656], [5.277, 7.773, 5.588], [3.845, 8.242, 6.156], [9.301, 0.424, 6.555], [5.045, 8.474, 9.977], [4.896, 7.31, 8.867], [1.675, 0.043, 8.742], [8.517, 4.153, 8.244], [9.757, 8.275, 7.288], [2.667, 0.768, 7.705], [8.296, 10.051, 10.262], [6.97, 2.372, 11.05], [5.768, 2.475, 12.14], [6.628, 7.547, 6.442], [4.364, 5.999, 9.667], [3.45, 0.889, 11.02], [4.175, 1.793, 9.875], [7.48, 7.819, 12.007], [4.367, 3.67, 6.159], [4.729, 8.588, 11.563], [9.791, 9.934, 10.916], [9.978, 5.367, 11.488], [8.436, 5.022, 11.128], [0.627, 7.754, 11.841], [2.022, 5.938, 5.991], [6.277, 7.185, 8.009], [7.626, 8.617, 10.596], [3.202, 4.806, 6.025], [3.911, 0.792, 6.694], [8.727, 9.536, 7.206], [6.463, 2.751, 9.539], [3.847, 7.892, 7.76], [10.169, 9.02, 12.211], [3.892, 2.138, 5.736], [4.679, 3.568, 7.748], [0.535, 7.675, 8.094], [0.061, 2.708, 6.285], [8.034, 3.506, 11.566], [7.195, 4.681, 5.787], [7.486, 8.92, 6.374], [1.434, 8.998, 8.338], [0.747, 5.16, 5.274], [8.777, 8.353, 12.834], [3.81, 9.864, 5.913], [0.046, 6.994, 9.471], [7.576, 0.861, 10.94], [6.026, 8.328, 12.522], [3.206, 2.004, 12.195], [7.202, 4.192, 7.325], [10.064, 4.243, 5.936], [7.504, 6.207, 11.737], [3.566, 5.878, 11.101], [5.148, 2.332, 8.677], [7.341, 6.294, 5.725], [0.371, 0.977, 8.541], [4.337, 3.115, 12.618], [2.175, 0.21, 10.275], [2.702, 7.331, 5.402], [9.688, 4.899, 7.387], [8.979, 2.593, 8.361], [5.714, 4.137, 5.309], [1.981, 5.709, 10.835], [4.096, 4.57, 11.901], [8.264, 5.03, 9.538], [9.943, 1.676, 7.409], [3.761, 7.302, 11.889], [5.21, 1.019, 7.69], [4.201, 10.115, 11.742], [9.226, 0.403, 23.948], [5.688, 4.833, 16.582], [9.161, 1.537, 19.526], [0.477, 2.797, 21.932], [2.229, 4.214, 22.414], [0.476, 1.551, 23.52], [7.482, 6.796, 23.524], [9.409, 5.662, 18.569], [5.729, 4.215, 22.413], [7.603, 2.714, 19.887], [4.693, 8.241, 15.597], [7.494, 8.152, 19.664], [2.875, 7.604, 17.864], [2.191, 0.382, 17.716], [5.742, 9.07, 20.299], [7.488, 8.045, 21.941], [4.024, 6.193, 19.536], [0.478, 5.324, 22.133], [9.229, 9.46, 22.426], [0.48, 8.046, 21.94], [0.439, 2.624, 19.644], [7.459, 3.882, 18.305], [9.232, 8.092, 23.903], [2.228, 8.094, 23.896], [7.478, 1.549, 23.518], [2.226, 2.846, 23.889], [5.739, 4.003, 20.331], [5.805, 5.32, 18.71], [9.227, 2.845, 23.894], [3.977, 0.076, 22.13], [7.532, 6.14, 19.622], [7.227, 10.113, 18.127], [0.754, 6.37, 19.604], [9.125, 9.302, 20.374], [4.056, 8.224, 19.568], [2.25, 5.495, 18.519], [3.98, 5.328, 22.125], [0.344, 4.003, 18.202], [5.726, 2.845, 23.884], [2.208, 4.007, 20.204], [2.226, 9.462, 22.423], [3.952, 3.439, 16.173], [2.233, 5.651, 23.942], [5.744, 1.594, 19.459], [7.48, 0.072, 22.134], [9.274, 4.028, 20.267], [5.906, 7.396, 18.192], [2.318, 1.515, 19.529], [2.228, 0.406, 23.945], [8.687, 1.768, 16.561], [0.476, 0.074, 22.135], [3.975, 2.802, 21.93], [5.727, 9.463, 22.422], [7.311, 6.596, 14.462], [5.73, 5.652, 23.941], [2.326, 9.027, 20.246], [7.484, 2.796, 21.932], [7.48, 5.325, 22.13], [9.267, 0.129, 17.667], [3.91, 2.716, 19.876], [3.976, 1.552, 23.514], [3.981, 6.798, 23.52], [9.228, 5.65, 23.946], [9.229, 4.212, 22.418], [0.456, 1.523, 17.61], [0.48, 6.797, 23.525], [4.061, 3.906, 18.318], [5.731, 8.094, 23.894], [0.613, 6.171, 17.171], [3.979, 8.05, 21.938], [5.725, 0.405, 23.943], [0.37, 8.349, 19.789], [0.338, 8.656, 15.034], [2.072, 7.209, 15.032], [1.242, 5.691, 15.586], [5.726, 0.544, 17.998], [9.256, 7.681, 18.634], [8.315, 5.977, 16.869], [2.831, 1.938, 16.663], [-0.1, 2.947, 16.165], [0.558, 9.786, 18.421], [-0.266, 6.49, 14.699], [3.102, 8.126, 16.181], [8.687, 4.028, 15.086], [4.208, 10.13, 18.163], [9.421, 9.464, 16.185], [8.686, 5.803, 15.138], [6.184, 6.976, 16.092], [0.388, 9.814, 13.388], [2.813, 5.114, 16.516], [1.071, 4.059, 14.957], [4.351, 3.33, 14.232], [7.2, 3.204, 16.31], [2.124, 9.592, 16.093]]}, "run_times": ["melt and quench of 2 cells with the learned potential PET-MAD, 64 runs (166 atoms): 2,093 to 8,731 s each on 4 vCPUs (AMD EPYC, Intel Xeon).", "r²SCAN relaxation, 128 runs (166 atoms): 123 to 1,197 s each on 16 vCPUs (AMD EPYC, Intel Xeon).", "HSE06 single point, 4 runs (166 atoms): 577 to 977 s each on 16 vCPUs (AMD EPYC, Intel Xeon)."]}